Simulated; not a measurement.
{"series": "Selective deposition: a layer of each inhibitor on amorphous SiO₂ with 4.1 OH per nm²", "what_changes": "the inhibitor", "about": "These values are gathered from the members' own records, and the series may have further members that aren't given here. A pair of members is compared in the methods that have both. The methods disagree on it if two put it in opposite orders, each by more than any stated margin, and it's otherwise too close to tell if one is within that margin. Signs are counted likewise. A percentage is null where the mean size is within the margin. Agreement between methods doesn't show that they're right.", "quantities": [{"quantity": "the energy of adding the first molecule, in eV", "methods_and_checks": ["Plane-wave PAW DFT on slabs in the DFT code, with no zero-point terms. Learned potentials proposed the packings, r²SCAN+rVV10 relaxed them, and any other method is a single point on those. Each energy is that of its own equation, and the full layer is by our own criterion. A lower packing may exist. This method's transition states missed our check against measurements: r²SCAN+rVV10 put 18 of 19, mostly of small molecules on silicon and metals, lower against the gas than experiments do, and was off by 0.38 eV on average (76% of their mean size, or 3.7 decades in a rate at 250 °C), and rev-vdW-DF2 by 0.30 eV (59%). A second check judged r²SCAN+rVV10's mean errors by pass marks that we fixed beforehand. Its measurements are mostly of small molecules, and its desorptions mostly of weakly bound ones, near 200 K. The 55 free-energy barriers to desorption from metals were 22% off, mostly too high, which passes, but is no better than guessing one value for all (rev-vdW-DF2 was 30% off, mostly too low, and misses). Without Au and Ag r²SCAN+rVV10's error is 32%, which would miss. The 31 on bare oxides and graphite were 18% off, which passes (rev-vdW-DF2 was 29% off, and misses). The 20 prefactors of desorption were 1.5 decades off, mostly too high, which only just passes, but is no better than guessing one value for all. The 16 free-energy barriers to a first reaction on metals were 26% off, mostly too low, which misses (rev-vdW-DF2 was 26% off, mostly too low, and misses). The 14 free-energy barriers to a layer's decomposition on metals were 51% off, mostly too high, which misses, and is no better than guessing one value for all (rev-vdW-DF2 was 50% off, and misses). The worst was four times too high, in a perfect layer that left its fragments no free site, and 3 more layers gave no value. The 10 chances that a precursor reacts at a collision were 4.2 decades off, too high in 8, which misses, and is no better than guessing one value for all (rev-vdW-DF2 was 4.0 decades off, too high in 8, and misses). About half of those references are our estimates from the dose that saturates a face, whereas the calculation is for its best site. The 12 chances that H₂ or CH₄ reacts at a collision with a metal were 1.6 decades off, too high in 12, which passes (rev-vdW-DF2 was 1.0 decades off, too high in 10, and passes). The 43 full layers' densities were 27% off, which misses. On metals the outcome was right for 42 of 43 molecules that react on heating, and 18 of 27 that leave whole, which misses. Another 5 of its slowest cases hadn't ended. No rate was checked for a precursor of Mo, Ru or Hf, on a native oxide, or for any precursor on a layer. These are calculated steps on ideal slabs, and no forecast of whether or where a film grows, even where the methods agree. A rule that we built on such steps called 22 of 50 published cases of selective deposition rightly (44%), where always saying “no selectivity” gets 25."], "members": [{"member": "APTES [(3-aminopropyl)triethoxysilane]", "note": "APTES + H* → SiC₇H₁₈NO₂* + C₂H₆O, up to 1.4 per nm².", "r²SCAN+rVV10": -1.39, "rev-vdW-DF2": -1.33, "optB88-vdW": -1.57, "HSE06-D3(BJ)": -1.52, "ωB97M-V": -1.33}, {"member": "AcOH [acetic acid]", "note": "AcOH + OH* → C₂H₃O₂* + H₂O, up to 3.4 per nm².", "r²SCAN+rVV10": -0.14, "rev-vdW-DF2": -0.14, "optB88-vdW": -0.2, "HSE06-D3(BJ)": -0.17, "ωB97M-V": -0.16}, {"member": "BuCCH [1-hexyne]", "note": "BuCCH + H* → C₆H₁₁*, up to 3.4 per nm². Its own record lists a doubt.", "r²SCAN+rVV10": -1.94, "rev-vdW-DF2": -1.84, "optB88-vdW": -2.04, "HSE06-D3(BJ)": -2.02, "ωB97M-V": -1.85}, {"member": "BuCHCH₂ [1-hexene]", "note": "BuCHCH₂ + H* → C₆H₁₃*, up to 3.4 per nm². Its own record lists a doubt.", "r²SCAN+rVV10": -1.29, "rev-vdW-DF2": -1.2, "optB88-vdW": -1.4, "HSE06-D3(BJ)": -1.37, "ωB97M-V": -1.3}, {"member": "BuNH₂ [butylamine]", "note": "BuNH₂ + OH* → C₄H₁₀N* + H₂O, up to 3.4 per nm². Its own record lists a doubt.", "r²SCAN+rVV10": 0.05, "rev-vdW-DF2": -0.01, "optB88-vdW": -0.17, "HSE06-D3(BJ)": -0.09, "ωB97M-V": -0.04}, {"member": "BuPO₃H₂ [butylphosphonic acid]", "note": "BuPO₃H₂ + OH* → PC₄H₁₀O₃* + H₂O, up to 3.4 per nm².", "r²SCAN+rVV10": -1.03, "rev-vdW-DF2": -0.99, "optB88-vdW": -1.17, "HSE06-D3(BJ)": -1.16, "ωB97M-V": -1.01}, {"member": "BuSH [butanethiol]", "note": "BuSH + OH* → C₄H₉S* + H₂O, up to 3.4 per nm². Its own record lists a doubt.", "r²SCAN+rVV10": 0.24, "rev-vdW-DF2": 0.19, "optB88-vdW": 0.06, "HSE06-D3(BJ)": 0.06, "ωB97M-V": 0.2}, {"member": "CF₃COOH [trifluoroacetic acid]", "note": "CF₃COOH + OH* → C₂O₂F₃* + H₂O, up to 3.4 per nm².", "r²SCAN+rVV10": -0.07, "rev-vdW-DF2": -0.05, "optB88-vdW": -0.14, "HSE06-D3(BJ)": -0.09, "ωB97M-V": -0.08}, {"member": "CF₃C₂H₄SH [3,3,3-trifluoropropanethiol]", "note": "CF₃C₂H₄SH + OH* → C₃H₄SF₃* + H₂O, up to 3.4 per nm². Its own record lists a doubt.", "r²SCAN+rVV10": 0.26, "rev-vdW-DF2": 0.23, "optB88-vdW": 0.1, "HSE06-D3(BJ)": 0.14, "ωB97M-V": 0.24}, {"member": "EtOH [ethanol]", "note": "EtOH + OH* → C₂H₅O* + H₂O, up to 3.4 per nm². Its own record lists a doubt.", "r²SCAN+rVV10": -0.2, "rev-vdW-DF2": -0.21, "optB88-vdW": -0.29, "HSE06-D3(BJ)": -0.23, "ωB97M-V": -0.24}, {"member": "FC₆H₄NH₂ [4-fluoroaniline]", "note": "FC₆H₄NH₂ + OH* → C₆H₅NF* + H₂O, up to 3.4 per nm². Its own record lists a doubt.", "r²SCAN+rVV10": 0.01, "rev-vdW-DF2": 0.04, "optB88-vdW": -0.16, "HSE06-D3(BJ)": -0.11, "ωB97M-V": -0.1}, {"member": "HBpin [pinacolborane]", "note": "HBpin + H* → BC₆H₁₂O₂* + H₂, up to 2.8 per nm². Its own record lists a doubt.", "r²SCAN+rVV10": -1.79, "rev-vdW-DF2": -1.7, "optB88-vdW": -1.96, "HSE06-D3(BJ)": -1.77, "ωB97M-V": -1.78}, {"member": "HCOOH [formic acid]", "note": "HCOOH + OH* → CHO₂* + H₂O, up to 4.1 per nm². Its own record lists a doubt.", "r²SCAN+rVV10": -0.04, "rev-vdW-DF2": -0.04, "optB88-vdW": -0.08, "HSE06-D3(BJ)": -0.06, "ωB97M-V": -0.05}, {"member": "HexSH [hexanethiol]", "note": "HexSH + OH* → C₆H₁₃S* + H₂O, up to 3.4 per nm². Its own record lists a doubt.", "r²SCAN+rVV10": -0.01, "rev-vdW-DF2": -0.03, "optB88-vdW": -0.29, "HSE06-D3(BJ)": -0.21, "ωB97M-V": -0.08}, {"member": "Hhfac [hexafluoroacetylacetone (enol)]", "note": "Hhfac + OH* → C₅HO₂F₆* + H₂O, up to 2.8 per nm². Its own record lists a doubt.", "r²SCAN+rVV10": 0.0, "rev-vdW-DF2": 0.1, "optB88-vdW": -0.19, "HSE06-D3(BJ)": 0.01, "ωB97M-V": -0.12}, {"member": "Hthd [2,2,6,6-tetramethyl-3,5-heptanedione (enol)]", "note": "Hthd + OH* → C₁₁H₁₉O₂* + H₂O, up to 1.4 per nm². Its own record lists a doubt.", "r²SCAN+rVV10": -0.32, "rev-vdW-DF2": -0.19, "optB88-vdW": -0.5, "HSE06-D3(BJ)": -0.35, "ωB97M-V": -0.47}, {"member": "IMe [1,3-dimethylimidazol-2-ylidene]", "note": "IMe + H* → C₅H₉N₂*, up to 0.7 per nm². Its own record lists a doubt.", "r²SCAN+rVV10": -2.24, "rev-vdW-DF2": -2.24, "optB88-vdW": -2.5, "HSE06-D3(BJ)": -2.26, "ωB97M-V": -2.17}, {"member": "IiPr [1,3-diisopropylimidazol-2-ylidene]", "note": "IiPr + H* → C₉H₁₇N₂*, up to 0.7 per nm². Its own record lists a doubt.", "r²SCAN+rVV10": -2.48, "rev-vdW-DF2": -2.45, "optB88-vdW": -2.82, "HSE06-D3(BJ)": -2.54, "ωB97M-V": -2.44}, {"member": "MeSO₃H [methanesulfonic acid]", "note": "MeSO₃H + OH* → CH₃SO₃* + H₂O, up to 3.4 per nm².", "r²SCAN+rVV10": -0.46, "rev-vdW-DF2": -0.4, "optB88-vdW": -0.51, "HSE06-D3(BJ)": -0.53, "ωB97M-V": -0.5}, {"member": "OctPO₃H₂ [octylphosphonic acid]", "note": "OctPO₃H₂ + OH* → PC₈H₁₈O₃* + H₂O, up to 4.1 per nm². Its own record lists a doubt.", "r²SCAN+rVV10": -1.18, "rev-vdW-DF2": -1.11, "optB88-vdW": -1.49, "HSE06-D3(BJ)": -1.34, "ωB97M-V": -1.28}, {"member": "PhCOOH [benzoic acid]", "note": "PhCOOH + OH* → C₇H₅O₂* + H₂O, up to 3.4 per nm².", "r²SCAN+rVV10": -0.4, "rev-vdW-DF2": -0.36, "optB88-vdW": -0.54, "HSE06-D3(BJ)": -0.49, "ωB97M-V": -0.41}, {"member": "PhPO₃H₂ [phenylphosphonic acid]", "note": "PhPO₃H₂ + OH* → PC₆H₆O₃* + H₂O, up to 3.4 per nm².", "r²SCAN+rVV10": -0.96, "rev-vdW-DF2": -0.91, "optB88-vdW": -1.02, "HSE06-D3(BJ)": -1.08, "ωB97M-V": -0.93}, {"member": "Si(nBu)(OH)₃ [butyltrihydroxysilane]", "note": "Si(nBu)(OH)₃ + H* → SiC₄H₁₁O₂* + H₂O, up to 2.8 per nm².", "r²SCAN+rVV10": -1.05, "rev-vdW-DF2": -0.99, "optB88-vdW": -1.16, "HSE06-D3(BJ)": -1.14, "ωB97M-V": -1.03}, {"member": "Si(nPr)(OMe)₃ [trimethoxy(propyl)silane]", "note": "Si(nPr)(OMe)₃ + H* → SiC₅H₁₃O₂* + CH₄O, up to 2.8 per nm². Its own record lists a doubt.", "r²SCAN+rVV10": -0.97, "rev-vdW-DF2": -0.94, "optB88-vdW": -1.12, "HSE06-D3(BJ)": -1.1, "ωB97M-V": -1.0}, {"member": "Si(nPr)Cl₃ [trichloro(propyl)silane]", "note": "Si(nPr)Cl₃ + H* → SiC₃H₇Cl₂* + HCl, up to 2.8 per nm². Its own record lists a doubt.", "r²SCAN+rVV10": -0.7, "rev-vdW-DF2": -0.65, "optB88-vdW": -0.85, "HSE06-D3(BJ)": -0.81, "ωB97M-V": -0.76}, {"member": "SiMe(NMe₂)₃ [tris(dimethylamino)(methyl)silane]", "note": "SiMe(NMe₂)₃ + H* → SiC₅H₁₅N₂* + C₂H₇N, up to 1.4 per nm².", "r²SCAN+rVV10": -1.49, "rev-vdW-DF2": -1.37, "optB88-vdW": -1.59, "HSE06-D3(BJ)": -1.5, "ωB97M-V": -1.46}, {"member": "SiMe₂(C₂H₄CF₃)(NMe₂) [(dimethylamino)dimethyl(3,3,3-trifluoropropyl)silane]", "note": "SiMe₂(C₂H₄CF₃)(NMe₂) + H* → SiC₅H₁₀F₃* + C₂H₇N, up to 2.1 per nm².", "r²SCAN+rVV10": -1.22, "rev-vdW-DF2": -1.13, "optB88-vdW": -1.36, "HSE06-D3(BJ)": -1.28, "ωB97M-V": -1.24}, {"member": "SiMe₂(NMe₂)₂ [bis(dimethylamino)dimethylsilane]", "note": "SiMe₂(NMe₂)₂ + H* → SiC₄H₁₂N* + C₂H₇N, up to 2.1 per nm².", "r²SCAN+rVV10": -1.47, "rev-vdW-DF2": -1.4, "optB88-vdW": -1.56, "HSE06-D3(BJ)": -1.49, "ωB97M-V": -1.41}, {"member": "SiMe₂(nBu)(NMe₂) [butyl(dimethylamino)dimethylsilane]", "note": "SiMe₂(nBu)(NMe₂) + H* → SiC₆H₁₅* + C₂H₇N, up to 2.1 per nm².", "r²SCAN+rVV10": -1.31, "rev-vdW-DF2": -1.19, "optB88-vdW": -1.46, "HSE06-D3(BJ)": -1.39, "ωB97M-V": -1.35}, {"member": "SiMe₂(nOct)(NMe₂) [(dimethylamino)dimethyl(octyl)silane]", "note": "SiMe₂(nOct)(NMe₂) + H* → SiC₁₀H₂₃* + C₂H₇N, up to 2.8 per nm².", "r²SCAN+rVV10": -1.47, "rev-vdW-DF2": -1.38, "optB88-vdW": -1.76, "HSE06-D3(BJ)": -1.64, "ωB97M-V": -1.55}, {"member": "SiMe₂(tBu)(NMe₂) [(tert-butyl)(dimethylamino)dimethylsilane]", "note": "SiMe₂(tBu)(NMe₂) + H* → SiC₆H₁₅* + C₂H₇N, up to 2.1 per nm².", "r²SCAN+rVV10": -1.19, "rev-vdW-DF2": -1.12, "optB88-vdW": -1.3, "HSE06-D3(BJ)": -1.28, "ωB97M-V": -1.2}, {"member": "SiMe₂Cl₂ [dichlorodimethylsilane]", "note": "SiMe₂Cl₂ + H* → SiC₂H₆Cl* + HCl, up to 2.8 per nm². Its own record lists a doubt.", "r²SCAN+rVV10": -0.58, "rev-vdW-DF2": -0.55, "optB88-vdW": -0.71, "HSE06-D3(BJ)": -0.67, "ωB97M-V": -0.62}, {"member": "SiMe₃(NEt₂) [(diethylamino)trimethylsilane]", "note": "SiMe₃(NEt₂) + H* → SiC₃H₉* + C₄H₁₁N, up to 2.8 per nm².", "r²SCAN+rVV10": -1.11, "rev-vdW-DF2": -1.02, "optB88-vdW": -1.14, "HSE06-D3(BJ)": -1.16, "ωB97M-V": -1.09}, {"member": "SiMe₃(NHSiMe₃) [hexamethyldisilazane]", "note": "SiMe₃(NHSiMe₃) + H* → SiC₃H₉* + SiC₃H₁₁N, up to 2.8 per nm².", "r²SCAN+rVV10": -0.87, "rev-vdW-DF2": -0.81, "optB88-vdW": -0.94, "HSE06-D3(BJ)": -0.91, "ωB97M-V": -0.88}, {"member": "SiMe₃(NMe₂) [(dimethylamino)trimethylsilane]", "note": "SiMe₃(NMe₂) + H* → SiC₃H₉* + C₂H₇N, up to 2.8 per nm².", "r²SCAN+rVV10": -1.06, "rev-vdW-DF2": -0.97, "optB88-vdW": -1.11, "HSE06-D3(BJ)": -1.11, "ωB97M-V": -1.06}, {"member": "SiMe₃(OMe) [methoxytrimethylsilane]", "note": "SiMe₃(OMe) + H* → SiC₃H₉* + CH₄O, up to 2.8 per nm². Its own record lists a doubt.", "r²SCAN+rVV10": -0.49, "rev-vdW-DF2": -0.44, "optB88-vdW": -0.57, "HSE06-D3(BJ)": -0.6, "ωB97M-V": -0.52}, {"member": "SiMe₃Cl [chlorotrimethylsilane]", "note": "SiMe₃Cl + H* → SiC₃H₉* + HCl, up to 2.8 per nm². Its own record lists a doubt.", "r²SCAN+rVV10": -0.34, "rev-vdW-DF2": -0.31, "optB88-vdW": -0.46, "HSE06-D3(BJ)": -0.4, "ωB97M-V": -0.39}, {"member": "SiPh(OMe)₃ [trimethoxy(phenyl)silane]", "note": "SiPh(OMe)₃ + H* → SiC₈H₁₁O₂* + CH₄O, up to 2.1 per nm². Its own record lists a doubt.", "r²SCAN+rVV10": -0.96, "rev-vdW-DF2": -0.93, "optB88-vdW": -1.13, "HSE06-D3(BJ)": -1.12, "ωB97M-V": -1.0}, {"member": "aniline", "note": "aniline + OH* → C₆H₆N* + H₂O, up to 3.4 per nm². Its own record lists a doubt.", "r²SCAN+rVV10": 0.11, "rev-vdW-DF2": 0.12, "optB88-vdW": -0.07, "HSE06-D3(BJ)": -0.05, "ωB97M-V": 0.01}, {"member": "benzaldehyde", "note": "benzaldehyde + H* → C₇H₇O*, up to 3.4 per nm². Its own record lists a doubt.", "r²SCAN+rVV10": -0.96, "rev-vdW-DF2": -0.82, "optB88-vdW": -1.01, "HSE06-D3(BJ)": -1.09, "ωB97M-V": -1.03}, {"member": "benzotriazole", "note": "benzotriazole + OH* → C₆H₄N₃* + H₂O, up to 2.1 per nm². Its own record lists a doubt.", "r²SCAN+rVV10": 0.12, "rev-vdW-DF2": 0.11, "optB88-vdW": -0.05, "HSE06-D3(BJ)": 0.04, "ωB97M-V": 0.16}, {"member": "ethanedithiol [1,2-ethanedithiol]", "note": "ethanedithiol → C₂H₅S₂* + H*, up to 3.4 per nm². Each opens a bond of the face's. Its own record lists a doubt.", "r²SCAN+rVV10": -1.3, "rev-vdW-DF2": -1.18, "optB88-vdW": -1.33, "HSE06-D3(BJ)": -1.42, "ωB97M-V": -1.28}, {"member": "hexyne [3-hexyne]", "note": "hexyne + H* → C₆H₁₁*, up to 3.4 per nm². Its own record lists a doubt.", "r²SCAN+rVV10": -1.68, "rev-vdW-DF2": -1.61, "optB88-vdW": -1.79, "HSE06-D3(BJ)": -1.77, "ωB97M-V": -1.64}, {"member": "iPrOH [isopropanol]", "note": "iPrOH → C₃H₇O* + H*, up to 1.4 per nm². Each opens a bond of the face's. Its own record lists a doubt.", "r²SCAN+rVV10": -1.43, "rev-vdW-DF2": -1.35, "optB88-vdW": -1.52, "HSE06-D3(BJ)": -1.41, "ωB97M-V": -1.42}, {"member": "imidazole", "note": "imidazole → imidazole*, up to 4.8 per nm². Its own record lists a doubt.", "r²SCAN+rVV10": -1.29, "rev-vdW-DF2": -1.28, "optB88-vdW": -1.43, "HSE06-D3(BJ)": -1.36, "ωB97M-V": -1.26}, {"member": "nPrCOOH [butanoic acid]", "note": "nPrCOOH + OH* → C₄H₇O₂* + H₂O, up to 3.4 per nm².", "r²SCAN+rVV10": -0.29, "rev-vdW-DF2": -0.31, "optB88-vdW": -0.46, "HSE06-D3(BJ)": -0.38, "ωB97M-V": -0.34}, {"member": "phenol", "note": "phenol + OH* → C₆H₅O* + H₂O, up to 4.1 per nm². Its own record lists a doubt.", "r²SCAN+rVV10": -0.29, "rev-vdW-DF2": -0.28, "optB88-vdW": -0.41, "HSE06-D3(BJ)": -0.39, "ωB97M-V": -0.36}, {"member": "pyridine", "note": "pyridine → pyridine*, up to 2.1 per nm². Its own record lists a doubt.", "r²SCAN+rVV10": -1.17, "rev-vdW-DF2": -1.15, "optB88-vdW": -1.32, "HSE06-D3(BJ)": -1.28, "ωB97M-V": -1.12}, {"member": "pyrrole", "note": "pyrrole + OH* → C₄H₄N* + H₂O, up to 2.8 per nm². Its own record lists a doubt.", "r²SCAN+rVV10": 0.33, "rev-vdW-DF2": 0.31, "optB88-vdW": 0.23, "HSE06-D3(BJ)": 0.24, "ωB97M-V": 0.29}, {"member": "tBuCOOH [pivalic acid]", "note": "tBuCOOH + OH* → C₅H₉O₂* + H₂O, up to 2.8 per nm².", "r²SCAN+rVV10": -0.32, "rev-vdW-DF2": -0.27, "optB88-vdW": -0.41, "HSE06-D3(BJ)": -0.35, "ωB97M-V": -0.37}, {"member": "toluidine [p-toluidine]", "note": "toluidine + OH* → C₇H₈N* + H₂O, up to 3.4 per nm². Its own record lists a doubt.", "r²SCAN+rVV10": 0.06, "rev-vdW-DF2": 0.05, "optB88-vdW": -0.11, "HSE06-D3(BJ)": -0.11, "ωB97M-V": -0.03}, {"member": "triazole [1,2,4-triazole]", "note": "triazole + OH* → C₂H₂N₃* + H₂O, up to 3.4 per nm². Its own record lists a doubt.", "r²SCAN+rVV10": 0.08, "rev-vdW-DF2": 0.05, "optB88-vdW": -0.01, "HSE06-D3(BJ)": 0.02, "ωB97M-V": 0.09}]}, {"quantity": "the mean energy of adding a molecule, up to the full layer, in eV", "methods_and_checks": ["Plane-wave PAW DFT on slabs in the DFT code, with no zero-point terms. Learned potentials proposed the packings, r²SCAN+rVV10 relaxed them, and any other method is a single point on those. Each energy is that of its own equation, and the full layer is by our own criterion. A lower packing may exist. This method's transition states missed our check against measurements: r²SCAN+rVV10 put 18 of 19, mostly of small molecules on silicon and metals, lower against the gas than experiments do, and was off by 0.38 eV on average (76% of their mean size, or 3.7 decades in a rate at 250 °C), and rev-vdW-DF2 by 0.30 eV (59%). A second check judged r²SCAN+rVV10's mean errors by pass marks that we fixed beforehand. Its measurements are mostly of small molecules, and its desorptions mostly of weakly bound ones, near 200 K. The 55 free-energy barriers to desorption from metals were 22% off, mostly too high, which passes, but is no better than guessing one value for all (rev-vdW-DF2 was 30% off, mostly too low, and misses). Without Au and Ag r²SCAN+rVV10's error is 32%, which would miss. The 31 on bare oxides and graphite were 18% off, which passes (rev-vdW-DF2 was 29% off, and misses). The 20 prefactors of desorption were 1.5 decades off, mostly too high, which only just passes, but is no better than guessing one value for all. The 16 free-energy barriers to a first reaction on metals were 26% off, mostly too low, which misses (rev-vdW-DF2 was 26% off, mostly too low, and misses). The 14 free-energy barriers to a layer's decomposition on metals were 51% off, mostly too high, which misses, and is no better than guessing one value for all (rev-vdW-DF2 was 50% off, and misses). The worst was four times too high, in a perfect layer that left its fragments no free site, and 3 more layers gave no value. The 10 chances that a precursor reacts at a collision were 4.2 decades off, too high in 8, which misses, and is no better than guessing one value for all (rev-vdW-DF2 was 4.0 decades off, too high in 8, and misses). About half of those references are our estimates from the dose that saturates a face, whereas the calculation is for its best site. The 12 chances that H₂ or CH₄ reacts at a collision with a metal were 1.6 decades off, too high in 12, which passes (rev-vdW-DF2 was 1.0 decades off, too high in 10, and passes). The 43 full layers' densities were 27% off, which misses. On metals the outcome was right for 42 of 43 molecules that react on heating, and 18 of 27 that leave whole, which misses. Another 5 of its slowest cases hadn't ended. No rate was checked for a precursor of Mo, Ru or Hf, on a native oxide, or for any precursor on a layer. These are calculated steps on ideal slabs, and no forecast of whether or where a film grows, even where the methods agree. A rule that we built on such steps called 22 of 50 published cases of selective deposition rightly (44%), where always saying “no selectivity” gets 25."], "members": [{"member": "APTES [(3-aminopropyl)triethoxysilane]", "note": "APTES + H* → SiC₇H₁₈NO₂* + C₂H₆O, up to 1.4 per nm².", "r²SCAN+rVV10": -1.34, "rev-vdW-DF2": -1.26, "optB88-vdW": -1.58, "HSE06-D3(BJ)": -1.44, "ωB97M-V": -1.38}, {"member": "AcOH [acetic acid]", "note": "AcOH + OH* → C₂H₃O₂* + H₂O, up to 3.4 per nm².", "r²SCAN+rVV10": 0.09, "rev-vdW-DF2": 0.12, "optB88-vdW": 0.01, "HSE06-D3(BJ)": 0.08, "ωB97M-V": 0.03}, {"member": "BuCCH [1-hexyne]", "note": "BuCCH + H* → C₆H₁₁*, up to 3.4 per nm². Its own record lists a doubt.", "r²SCAN+rVV10": -1.71, "rev-vdW-DF2": -1.6, "optB88-vdW": -1.79, "HSE06-D3(BJ)": -1.76, "ωB97M-V": -1.66}, {"member": "BuCHCH₂ [1-hexene]", "note": "BuCHCH₂ + H* → C₆H₁₃*, up to 3.4 per nm². Its own record lists a doubt.", "r²SCAN+rVV10": -1.08, "rev-vdW-DF2": -0.97, "optB88-vdW": -1.18, "HSE06-D3(BJ)": -1.11, "ωB97M-V": -1.12}, {"member": "BuNH₂ [butylamine]", "note": "BuNH₂ + OH* → C₄H₁₀N* + H₂O, up to 3.4 per nm². Its own record lists a doubt.", "r²SCAN+rVV10": 0.21, "rev-vdW-DF2": 0.16, "optB88-vdW": 0.02, "HSE06-D3(BJ)": 0.11, "ωB97M-V": 0.11}, {"member": "BuPO₃H₂ [butylphosphonic acid]", "note": "BuPO₃H₂ + OH* → PC₄H₁₀O₃* + H₂O, up to 3.4 per nm².", "r²SCAN+rVV10": -0.82, "rev-vdW-DF2": -0.73, "optB88-vdW": -0.97, "HSE06-D3(BJ)": -0.9, "ωB97M-V": -0.87}, {"member": "BuSH [butanethiol]", "note": "BuSH + OH* → C₄H₉S* + H₂O, up to 3.4 per nm². Its own record lists a doubt.", "r²SCAN+rVV10": 0.38, "rev-vdW-DF2": 0.32, "optB88-vdW": 0.17, "HSE06-D3(BJ)": 0.19, "ωB97M-V": 0.29}, {"member": "CF₃COOH [trifluoroacetic acid]", "note": "CF₃COOH + OH* → C₂O₂F₃* + H₂O, up to 3.4 per nm².", "r²SCAN+rVV10": 0.11, "rev-vdW-DF2": 0.19, "optB88-vdW": 0.04, "HSE06-D3(BJ)": 0.18, "ωB97M-V": 0.07}, {"member": "CF₃C₂H₄SH [3,3,3-trifluoropropanethiol]", "note": "CF₃C₂H₄SH + OH* → C₃H₄SF₃* + H₂O, up to 3.4 per nm². Its own record lists a doubt.", "r²SCAN+rVV10": 0.42, "rev-vdW-DF2": 0.39, "optB88-vdW": 0.26, "HSE06-D3(BJ)": 0.31, "ωB97M-V": 0.38}, {"member": "EtOH [ethanol]", "note": "EtOH + OH* → C₂H₅O* + H₂O, up to 3.4 per nm². Its own record lists a doubt.", "r²SCAN+rVV10": -0.1, "rev-vdW-DF2": -0.1, "optB88-vdW": -0.2, "HSE06-D3(BJ)": -0.12, "ωB97M-V": -0.16}, {"member": "FC₆H₄NH₂ [4-fluoroaniline]", "note": "FC₆H₄NH₂ + OH* → C₆H₅NF* + H₂O, up to 3.4 per nm². Its own record lists a doubt.", "r²SCAN+rVV10": 0.19, "rev-vdW-DF2": 0.18, "optB88-vdW": 0.02, "HSE06-D3(BJ)": 0.06, "ωB97M-V": 0.07}, {"member": "HBpin [pinacolborane]", "note": "HBpin + H* → BC₆H₁₂O₂* + H₂, up to 2.8 per nm². Its own record lists a doubt.", "r²SCAN+rVV10": -1.4, "rev-vdW-DF2": -1.28, "optB88-vdW": -1.57, "HSE06-D3(BJ)": -1.33, "ωB97M-V": -1.44}, {"member": "HCOOH [formic acid]", "note": "HCOOH + OH* → CHO₂* + H₂O, up to 4.1 per nm². Its own record lists a doubt.", "r²SCAN+rVV10": 0.25, "rev-vdW-DF2": 0.28, "optB88-vdW": 0.21, "HSE06-D3(BJ)": 0.26, "ωB97M-V": 0.21}, {"member": "HexSH [hexanethiol]", "note": "HexSH + OH* → C₆H₁₃S* + H₂O, up to 3.4 per nm². Its own record lists a doubt.", "r²SCAN+rVV10": 0.26, "rev-vdW-DF2": 0.19, "optB88-vdW": 0.0, "HSE06-D3(BJ)": 0.06, "ωB97M-V": 0.15}, {"member": "Hhfac [hexafluoroacetylacetone (enol)]", "note": "Hhfac + OH* → C₅HO₂F₆* + H₂O, up to 2.8 per nm². Its own record lists a doubt.", "r²SCAN+rVV10": 0.23, "rev-vdW-DF2": 0.36, "optB88-vdW": 0.07, "HSE06-D3(BJ)": 0.34, "ωB97M-V": 0.1}, {"member": "Hthd [2,2,6,6-tetramethyl-3,5-heptanedione (enol)]", "note": "Hthd + OH* → C₁₁H₁₉O₂* + H₂O, up to 1.4 per nm². Its own record lists a doubt.", "r²SCAN+rVV10": -0.19, "rev-vdW-DF2": -0.09, "optB88-vdW": -0.45, "HSE06-D3(BJ)": -0.24, "ωB97M-V": -0.37}, {"member": "IMe [1,3-dimethylimidazol-2-ylidene]", "note": "IMe + H* → C₅H₉N₂*, up to 0.7 per nm². Its own record lists a doubt.", "r²SCAN+rVV10": -2.24, "rev-vdW-DF2": -2.24, "optB88-vdW": -2.5, "HSE06-D3(BJ)": -2.26, "ωB97M-V": -2.17}, {"member": "IiPr [1,3-diisopropylimidazol-2-ylidene]", "note": "IiPr + H* → C₉H₁₇N₂*, up to 0.7 per nm². Its own record lists a doubt.", "r²SCAN+rVV10": -2.48, "rev-vdW-DF2": -2.45, "optB88-vdW": -2.82, "HSE06-D3(BJ)": -2.54, "ωB97M-V": -2.44}, {"member": "MeSO₃H [methanesulfonic acid]", "note": "MeSO₃H + OH* → CH₃SO₃* + H₂O, up to 3.4 per nm².", "r²SCAN+rVV10": -0.19, "rev-vdW-DF2": -0.14, "optB88-vdW": -0.28, "HSE06-D3(BJ)": -0.26, "ωB97M-V": -0.27}, {"member": "OctPO₃H₂ [octylphosphonic acid]", "note": "OctPO₃H₂ + OH* → PC₈H₁₈O₃* + H₂O, up to 4.1 per nm². Its own record lists a doubt.", "r²SCAN+rVV10": -0.88, "rev-vdW-DF2": -0.78, "optB88-vdW": -1.14, "HSE06-D3(BJ)": -0.97, "ωB97M-V": -1.02}, {"member": "PhCOOH [benzoic acid]", "note": "PhCOOH + OH* → C₇H₅O₂* + H₂O, up to 3.4 per nm².", "r²SCAN+rVV10": -0.09, "rev-vdW-DF2": -0.04, "optB88-vdW": -0.25, "HSE06-D3(BJ)": -0.13, "ωB97M-V": -0.18}, {"member": "PhPO₃H₂ [phenylphosphonic acid]", "note": "PhPO₃H₂ + OH* → PC₆H₆O₃* + H₂O, up to 3.4 per nm².", "r²SCAN+rVV10": -0.81, "rev-vdW-DF2": -0.69, "optB88-vdW": -0.94, "HSE06-D3(BJ)": -0.93, "ωB97M-V": -0.87}, {"member": "Si(nBu)(OH)₃ [butyltrihydroxysilane]", "note": "Si(nBu)(OH)₃ + H* → SiC₄H₁₁O₂* + H₂O, up to 2.8 per nm².", "r²SCAN+rVV10": -0.83, "rev-vdW-DF2": -0.76, "optB88-vdW": -1.0, "HSE06-D3(BJ)": -0.91, "ωB97M-V": -0.89}, {"member": "Si(nPr)(OMe)₃ [trimethoxy(propyl)silane]", "note": "Si(nPr)(OMe)₃ + H* → SiC₅H₁₃O₂* + CH₄O, up to 2.8 per nm². Its own record lists a doubt.", "r²SCAN+rVV10": -0.68, "rev-vdW-DF2": -0.58, "optB88-vdW": -0.88, "HSE06-D3(BJ)": -0.75, "ωB97M-V": -0.79}, {"member": "Si(nPr)Cl₃ [trichloro(propyl)silane]", "note": "Si(nPr)Cl₃ + H* → SiC₃H₇Cl₂* + HCl, up to 2.8 per nm². Its own record lists a doubt.", "r²SCAN+rVV10": -0.49, "rev-vdW-DF2": -0.41, "optB88-vdW": -0.67, "HSE06-D3(BJ)": -0.56, "ωB97M-V": -0.62}, {"member": "SiMe(NMe₂)₃ [tris(dimethylamino)(methyl)silane]", "note": "SiMe(NMe₂)₃ + H* → SiC₅H₁₅N₂* + C₂H₇N, up to 1.4 per nm².", "r²SCAN+rVV10": -1.4, "rev-vdW-DF2": -1.27, "optB88-vdW": -1.53, "HSE06-D3(BJ)": -1.42, "ωB97M-V": -1.4}, {"member": "SiMe₂(C₂H₄CF₃)(NMe₂) [(dimethylamino)dimethyl(3,3,3-trifluoropropyl)silane]", "note": "SiMe₂(C₂H₄CF₃)(NMe₂) + H* → SiC₅H₁₀F₃* + C₂H₇N, up to 2.1 per nm².", "r²SCAN+rVV10": -1.15, "rev-vdW-DF2": -1.02, "optB88-vdW": -1.29, "HSE06-D3(BJ)": -1.17, "ωB97M-V": -1.19}, {"member": "SiMe₂(NMe₂)₂ [bis(dimethylamino)dimethylsilane]", "note": "SiMe₂(NMe₂)₂ + H* → SiC₄H₁₂N* + C₂H₇N, up to 2.1 per nm².", "r²SCAN+rVV10": -1.17, "rev-vdW-DF2": -1.05, "optB88-vdW": -1.29, "HSE06-D3(BJ)": -1.22, "ωB97M-V": -1.21}, {"member": "SiMe₂(nBu)(NMe₂) [butyl(dimethylamino)dimethylsilane]", "note": "SiMe₂(nBu)(NMe₂) + H* → SiC₆H₁₅* + C₂H₇N, up to 2.1 per nm².", "r²SCAN+rVV10": -1.22, "rev-vdW-DF2": -1.12, "optB88-vdW": -1.41, "HSE06-D3(BJ)": -1.29, "ωB97M-V": -1.3}, {"member": "SiMe₂(nOct)(NMe₂) [(dimethylamino)dimethyl(octyl)silane]", "note": "SiMe₂(nOct)(NMe₂) + H* → SiC₁₀H₂₃* + C₂H₇N, up to 2.8 per nm².", "r²SCAN+rVV10": -1.29, "rev-vdW-DF2": -1.21, "optB88-vdW": -1.6, "HSE06-D3(BJ)": -1.39, "ωB97M-V": -1.42}, {"member": "SiMe₂(tBu)(NMe₂) [(tert-butyl)(dimethylamino)dimethylsilane]", "note": "SiMe₂(tBu)(NMe₂) + H* → SiC₆H₁₅* + C₂H₇N, up to 2.1 per nm².", "r²SCAN+rVV10": -0.99, "rev-vdW-DF2": -0.89, "optB88-vdW": -1.14, "HSE06-D3(BJ)": -1.07, "ωB97M-V": -1.05}, {"member": "SiMe₂Cl₂ [dichlorodimethylsilane]", "note": "SiMe₂Cl₂ + H* → SiC₂H₆Cl* + HCl, up to 2.8 per nm². Its own record lists a doubt.", "r²SCAN+rVV10": -0.35, "rev-vdW-DF2": -0.28, "optB88-vdW": -0.48, "HSE06-D3(BJ)": -0.41, "ωB97M-V": -0.45}, {"member": "SiMe₃(NEt₂) [(diethylamino)trimethylsilane]", "note": "SiMe₃(NEt₂) + H* → SiC₃H₉* + C₄H₁₁N, up to 2.8 per nm².", "r²SCAN+rVV10": -0.98, "rev-vdW-DF2": -0.9, "optB88-vdW": -1.05, "HSE06-D3(BJ)": -1.04, "ωB97M-V": -1.0}, {"member": "SiMe₃(NHSiMe₃) [hexamethyldisilazane]", "note": "SiMe₃(NHSiMe₃) + H* → SiC₃H₉* + SiC₃H₁₁N, up to 2.8 per nm².", "r²SCAN+rVV10": -0.74, "rev-vdW-DF2": -0.69, "optB88-vdW": -0.85, "HSE06-D3(BJ)": -0.79, "ωB97M-V": -0.78}, {"member": "SiMe₃(NMe₂) [(dimethylamino)trimethylsilane]", "note": "SiMe₃(NMe₂) + H* → SiC₃H₉* + C₂H₇N, up to 2.8 per nm².", "r²SCAN+rVV10": -0.93, "rev-vdW-DF2": -0.85, "optB88-vdW": -1.02, "HSE06-D3(BJ)": -1.0, "ωB97M-V": -0.96}, {"member": "SiMe₃(OMe) [methoxytrimethylsilane]", "note": "SiMe₃(OMe) + H* → SiC₃H₉* + CH₄O, up to 2.8 per nm². Its own record lists a doubt.", "r²SCAN+rVV10": -0.36, "rev-vdW-DF2": -0.33, "optB88-vdW": -0.49, "HSE06-D3(BJ)": -0.49, "ωB97M-V": -0.43}, {"member": "SiMe₃Cl [chlorotrimethylsilane]", "note": "SiMe₃Cl + H* → SiC₃H₉* + HCl, up to 2.8 per nm². Its own record lists a doubt.", "r²SCAN+rVV10": -0.21, "rev-vdW-DF2": -0.19, "optB88-vdW": -0.37, "HSE06-D3(BJ)": -0.28, "ωB97M-V": -0.29}, {"member": "SiPh(OMe)₃ [trimethoxy(phenyl)silane]", "note": "SiPh(OMe)₃ + H* → SiC₈H₁₁O₂* + CH₄O, up to 2.1 per nm². Its own record lists a doubt.", "r²SCAN+rVV10": -0.79, "rev-vdW-DF2": -0.7, "optB88-vdW": -1.01, "HSE06-D3(BJ)": -0.93, "ωB97M-V": -0.91}, {"member": "aniline", "note": "aniline + OH* → C₆H₆N* + H₂O, up to 3.4 per nm². Its own record lists a doubt.", "r²SCAN+rVV10": 0.2, "rev-vdW-DF2": 0.18, "optB88-vdW": 0.03, "HSE06-D3(BJ)": 0.05, "ωB97M-V": 0.08}, {"member": "benzaldehyde", "note": "benzaldehyde + H* → C₇H₇O*, up to 3.4 per nm². Its own record lists a doubt.", "r²SCAN+rVV10": -0.63, "rev-vdW-DF2": -0.49, "optB88-vdW": -0.66, "HSE06-D3(BJ)": -0.68, "ωB97M-V": -0.72}, {"member": "benzotriazole", "note": "benzotriazole + OH* → C₆H₄N₃* + H₂O, up to 2.1 per nm². Its own record lists a doubt.", "r²SCAN+rVV10": 0.29, "rev-vdW-DF2": 0.26, "optB88-vdW": 0.1, "HSE06-D3(BJ)": 0.22, "ωB97M-V": 0.28}, {"member": "ethanedithiol [1,2-ethanedithiol]", "note": "ethanedithiol → C₂H₅S₂* + H*, up to 3.4 per nm². Each opens a bond of the face's. Its own record lists a doubt.", "r²SCAN+rVV10": -0.43, "rev-vdW-DF2": -0.43, "optB88-vdW": -0.59, "HSE06-D3(BJ)": -0.56, "ωB97M-V": -0.4}, {"member": "hexyne [3-hexyne]", "note": "hexyne + H* → C₆H₁₁*, up to 3.4 per nm². Its own record lists a doubt.", "r²SCAN+rVV10": -1.46, "rev-vdW-DF2": -1.37, "optB88-vdW": -1.58, "HSE06-D3(BJ)": -1.5, "ωB97M-V": -1.46}, {"member": "iPrOH [isopropanol]", "note": "iPrOH → C₃H₇O* + H*, up to 1.4 per nm². Each opens a bond of the face's. Its own record lists a doubt.", "r²SCAN+rVV10": -1.32, "rev-vdW-DF2": -1.25, "optB88-vdW": -1.4, "HSE06-D3(BJ)": -1.29, "ωB97M-V": -1.3}, {"member": "imidazole", "note": "imidazole → imidazole*, up to 4.8 per nm². Its own record lists a doubt.", "r²SCAN+rVV10": -0.99, "rev-vdW-DF2": -0.94, "optB88-vdW": -1.08, "HSE06-D3(BJ)": -1.0, "ωB97M-V": -0.98}, {"member": "nPrCOOH [butanoic acid]", "note": "nPrCOOH + OH* → C₄H₇O₂* + H₂O, up to 3.4 per nm².", "r²SCAN+rVV10": -0.02, "rev-vdW-DF2": 0.01, "optB88-vdW": -0.15, "HSE06-D3(BJ)": -0.04, "ωB97M-V": -0.09}, {"member": "phenol", "note": "phenol + OH* → C₆H₅O* + H₂O, up to 4.1 per nm². Its own record lists a doubt.", "r²SCAN+rVV10": -0.08, "rev-vdW-DF2": -0.07, "optB88-vdW": -0.25, "HSE06-D3(BJ)": -0.17, "ωB97M-V": -0.21}, {"member": "pyridine", "note": "pyridine → pyridine*, up to 2.1 per nm². Its own record lists a doubt.", "r²SCAN+rVV10": -0.95, "rev-vdW-DF2": -0.91, "optB88-vdW": -1.07, "HSE06-D3(BJ)": -1.0, "ωB97M-V": -0.92}, {"member": "pyrrole", "note": "pyrrole + OH* → C₄H₄N* + H₂O, up to 2.8 per nm². Its own record lists a doubt.", "r²SCAN+rVV10": 0.54, "rev-vdW-DF2": 0.51, "optB88-vdW": 0.41, "HSE06-D3(BJ)": 0.45, "ωB97M-V": 0.45}, {"member": "tBuCOOH [pivalic acid]", "note": "tBuCOOH + OH* → C₅H₉O₂* + H₂O, up to 2.8 per nm².", "r²SCAN+rVV10": -0.07, "rev-vdW-DF2": -0.01, "optB88-vdW": -0.2, "HSE06-D3(BJ)": -0.09, "ωB97M-V": -0.15}, {"member": "toluidine [p-toluidine]", "note": "toluidine + OH* → C₇H₈N* + H₂O, up to 3.4 per nm². Its own record lists a doubt.", "r²SCAN+rVV10": 0.14, "rev-vdW-DF2": 0.12, "optB88-vdW": -0.05, "HSE06-D3(BJ)": -0.01, "ωB97M-V": 0.01}, {"member": "triazole [1,2,4-triazole]", "note": "triazole + OH* → C₂H₂N₃* + H₂O, up to 3.4 per nm². Its own record lists a doubt.", "r²SCAN+rVV10": 0.49, "rev-vdW-DF2": 0.48, "optB88-vdW": 0.38, "HSE06-D3(BJ)": 0.44, "ωB97M-V": 0.41}]}]}